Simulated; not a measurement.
{"formula": "Zr2S3", "space_group": "C2/m", "property": "band gap", "method": {"name": "HSE06, without phonons or spin–orbit coupling", "program": "dft", "known_error": "In our tests HSE06 closed several narrow gaps, of up to 0.3 eV, and an optical one of 0.75 eV. A zero can also be false where the real crystal has a lower symmetry."}, "notes": ["The calculation keeps the crystal's symmetry, so it could miss a gap that needs orbitals or charges to order, or atoms to pair."], "caution": "The crystal's structure or ground state is in some doubt; see the notes after the results.", "structure": {"cell": {"a": 6.296, "b": 10.891, "c": 6.34, "beta": 109.24}, "sites": [["Zr", "2a", 0, 0, 0], ["Zr", "2d", 0, 0.5, 0.5], ["Zr", "4g", 0, 0.3246, 0], ["S", "4i", 0.2506, 0, 0.7536], ["S", "8j", 0.2488, 0.3318, 0.7396]], "relaxed_in": "r²SCAN", "starting_structure": "a calculated one, made by putting other elements into a structure from the Materials Project or the Crystallography Open Database and relaxing it with the learned potential PET-OMat"}, "values": {"band_gap_eV": 0.0}, "ground_state": {"method": "r²SCAN", "program": "dft", "energy_above_hull_meV_per_atom": 0, "band_gap_eV": 0.0, "magnetic_order": "none"}, "notes_on_the_results": {"notes": ["The remaining notes are on the crystal's structure and ground state.", "Learned potentials relaxed some other structures of this formula and put them higher, and DFT didn't calculate them, so one may still be lower."]}, "run_times": {"this_property": ["HSE06 single point with band energies (10 atoms, 84 k-points, bands at 7 k-points): 2.0 min on 16 vCPUs (AMD EPYC)."]}}